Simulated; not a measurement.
{"formula": "PuAgSn", "space_group": "P6_3/mmc", "property": "magnetic ground state among collinear orders", "method": {"name": "r²SCAN", "program": "dft", "known_error": "On compounds of Ce, Yb and the actinides in our tests, it told rightly whether a magnet has a net moment or is an antiferromagnet in 29 of 41, and gave moments to 30 of 43 that have no magnetic order."}, "notes": ["The moments are spins alone, and a site's is that within a sphere whose radius is about 0.4 of its atom's shortest bond.", "The values with spin–orbit coupling rest on a further run, with no atom moved and the spins started along c. All the others leave it out. A small change in an actinide's spin doesn't show that the coupling matters little.", "The polarisation is averaged over about 0.1 eV.", "A partly filled 5f shell has several states in r²SCAN, and a calculation can end in one that is up to 0.1 eV per atom above the lowest, with another gap and another ranking of the magnetic orders. In our tests, r²SCAN's volumes for metals with moments on plutonium ran from 6% too small to 10% too large.", "The moments on plutonium are the spins alone, without the orbital moment, which opposes the spin and is usually as large or larger. The real moments on plutonium, and their order, may be quite different, and in many such metals they vanish. With five 5f electrons plutonium's real moment is about 1 μB at most, and with six it is zero, so a larger spin here doesn't mean a larger real moment.", "DFT can miss strong correlation in the 5f bands of plutonium, so the real states at the Fermi level may be quite different.", "r²SCAN can give a metal moments that are too large, or that the real one lacks, and can choose the wrong order."], "caution": "Some of these results are doubtful; see the notes after them.", "structure": {"cell": {"a": 4.975, "c": 6.61}, "sites": [["Pu", "2a", 0, 0, 0], ["Ag", "2c", "1/3", "2/3", 0.25], ["Sn", "2d", "1/3", "2/3", 0.75]], "relaxed_in": "r²SCAN", "starting_structure": "a calculated one from the Open Quantum Materials Database"}, "values": {"magnetic_order": "ferromagnetic", "kind_of_order_is_decided_in_this_method": false, "net_moment_μB_per_formula_unit": 5.8, "magnetisation_T": 0.95, "site_moments_μB": {"Pu": 5.32}, "spin_polarisation_at_fermi_level_percent": 71, "with_spin_orbit": {"sizes_of_spin_moments_μB": {"Pu": 5.09}, "net_spin_moment_μB_per_formula_unit": 5.56}, "without_it_on_the_same_k_points": {"sizes_of_spin_moments_μB": {"Pu": 5.33}, "net_spin_moment_μB_per_formula_unit": 5.82}, "list_of_orders": [{"order": "parallel spins", "energy_meV_per_magnetic_atom": 0}, {"order": "spins opposed in none of the Pu–Pu pairs at 3.30 Å and 1/3 at 4.97 Å", "energy_meV_per_magnetic_atom": 7.2}, {"order": "spins opposed in none of the Pu–Pu pairs at 3.30 Å and 2/3 at 4.97 Å", "energy_meV_per_magnetic_atom": 21}, {"order": "spins opposed in half of the Pu–Pu pairs at 3.30 Å and none at 4.97 Å", "energy_meV_per_magnetic_atom": 100}, {"order": "spins opposed in all of the Pu–Pu pairs at 3.30 Å and 2/3 at 4.97 Å", "energy_meV_per_magnetic_atom": 202}]}, "ground_state": {"method": "r²SCAN", "program": "dft", "energy_above_hull_meV_per_atom": 16}, "notes_on_the_results": {"notes": ["By their coarse meshes of k-points, the list's energies can be several meV off.", "The crystal lies 16 meV per atom above another structure of this formula, one built by analogy with a form of CeAgSn, in space group P6_3/mmc too, with much the same sites but 6% larger in volume.", "The magnetic order is undecided, since the lowest states are too close to rank with confidence. One of them has opposed spins and no net moment, and the values are for another.", "This is the lowest state found from seven collinear starts. The list's distances and energies, per Pu, are from rougher runs with fewer k-points, on the structure relaxed from parallel spins. With the two compared states relaxed and with the full k-points, the best other state lies 2.8 meV per Pu higher. The best other state turns over less often than the simplest orders do, as with two layers up and two down, or unevenly, as with one spin in four. Against parallel spins, the lowest of the simplest lies at +14.5 meV per Pu with the full k-points. The list leaves out further states, from +113 up.", "Spin–orbit coupling takes the ground state's density of states at the Fermi level from 1.20 to 0.96 per eV per atom. So large a change may come from a sharp peak, and is then unreliable."]}}